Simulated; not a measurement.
{"material": "amorphous SiO₂/largely crystalline HfO₂ with an oxide layer of 50% B and 50% Dy", "family": "dipole layers between amorphous silica and largely crystalline hafnia", "design": {"dopant": "B", "codopant": "Dy", "share": 50}, "added_cations_1e14_per_cm2": {"B": 3.63, "Dy": 3.63}, "method": "Learned potentials made this structure. NEP89 quenched the two films, and PET-MAD relaxed them, and then, with every mass set to 25 u, melted the middle of the stack at 5000 K, held it at 3200 K for 4.5 ps, cooled it to 1400 K in 9 ps and then to 100 K, and relaxed it. r²SCAN in our DFT code at 500 eV (PAW, Γ point, dipole correction) then relaxed it for up to 12 steps, towards 0.12 eV/Å. Atoms tagged 0 stayed where the potentials put them, and those tagged 2 moved as one body. The undoped stacks' and crystalline oxides' values were calculated beforehand in our DFT code, with the same PAW files. A threshold shift is the vacuum step of a blank, which is the same stack with a layer of HfO₂, less this stack's. The learned potential is poor for open 4f shells, so it melted Y in place of Dy, and only the DFT relaxation tells the two apart. There Dy is trivalent, with its 4f electrons held in the core, so their levels are left out of the gap.", "check_against_measurements": "This method missed its check: for six elements, differences between mean shifts were 0.32 V off, where 0.25 was allowed and predicting no change gives 0.44. That supports a large change's direction, and not its size. The other quantities are unchecked. No measured shift was compared for B. Measured with Dy alone, in other stacks: about −0.25 V from a 1 nm cap, of which an unknown share reached the interface (Van Elshocht et al., Journal of Vacuum Science and Technology B 27, 209, 2009).", "limits": "There is no silicon channel, gate metal or fixed charge, and the layer was put at the interface by hand. The potentials have no explicit long-range electrostatics. PET-MAD's energies favour large dipoles more than r²SCAN's do, so it probably exaggerates differences between layers. The slab's free faces can set its gap. The melt's height is fixed by an assumed volume for each oxide, which the added thickness mostly repeats.", "note": "This is one small glass. Its step scatters from glass to glass by 0.6 to 1.2 V, depending on the layer, so only the mean of many is a prediction. A state's shares are as our DFT code divides it among the atoms, and another division would give other shares.", "caution": "Some of these results are doubtful; see the notes after them.", "zero_of_the_shifts": "The blank only adds HfO₂ to HfO₂, which should shift nothing, yet its vacuum step lies 0.26 ± 0.05 V from that of the stack with no layer, for an unknown cause. So the zero of these shifts is unsure by about that much, and those from the blank were mostly more negative than the measured ones.", "threshold_shift_of_all_cells_V": {"mean": -0.361, "standard_error": 0.077, "cells": 128, "mean_from_the_stack_with_no_layer": -0.097}, "r2SCAN": {"vacuum_step_hafnia_less_silica_eV": -0.949, "slab_gap_eV": 4.254, "highest_filled_state_shares": {"Si": 0.0, "O": 0.95, "Hf": 0.03, "Dy": 0.03, "B": 0.0}, "lowest_empty_state_shares": {"Si": 0.0, "O": 0.41, "Hf": 0.46, "Dy": 0.11, "B": 0.01}, "threshold_shift_V": -1.133, "largest_force_left_eV_per_angstrom": 0.091, "dopants": {"B": {"effective_coordination_number": 2.94, "oxygen_bond_angstrom": 1.38, "share_of_its_oxygens_on_Si": 0.0, "share_of_its_oxygens_on_Hf": 0.82}, "Dy": {"effective_coordination_number": 5.19, "oxygen_bond_angstrom": 2.243, "share_of_its_oxygens_on_Si": 0.26, "share_of_its_oxygens_on_Hf": 0.68}}, "Si_O_Si_bridges": 46, "oxygens_on_one_Si": 4, "O_O_bonds": 0}, "structure_from_the_learned_potentials": {"cell_angstrom": [10.5, 10.5, 29.0], "elements": "Si Si Si O O Si O Si O O O O O Si O Si O Si O O O Si O O Si O O O O O Si Si Si O Si Si O Si O O O O Si O Si O O O O O Si Si O O O Si Si O O O Si O O Si O O O O O O O O Hf O O O Hf O O O O O O O O O O O Hf Hf O O O O Hf O Hf Hf Hf Hf Hf O O O O Hf O Hf O Hf Hf O O O O Hf O O Hf O Hf Hf Hf O O Hf Hf O Hf Hf O O O O Hf O O O O O O O O O Dy O Dy O O B Dy O O O B O O O O O B Dy O B", "tags": "10000010011110101010001000001111110011000001101000111111111011110110100012221221221222211111122111212121121212221121112221122111221221211122122111111111111111111111", "positions_angstrom": [[4.311, 6.224, 11.917], [4.351, 6.326, 8.849], [2.448, 8.462, 8.001], [2.838, 4.144, 6.16], [7.627, 9.33, 5.303], [5.653, 1.527, 7.75], [5.141, 0.772, 9.071], [7.677, 0.293, 5.997], [6.146, 0.677, 6.43], [0.7, 4.309, 12.592], [7.953, 7.586, 12.521], [3.894, 6.329, 10.377], [5.781, 8.928, 12.986], [7.079, 5.138, 6.103], [7.506, 9.826, 11.222], [1.261, 4.443, 6.41], [2.074, 4.188, 10.404], [0.442, 7.311, 6.351], [4.458, 9.227, 10.674], [1.574, 8.473, 6.617], [0.241, 3.421, 5.609], [9.214, 2.897, 5.925], [8.547, 5.081, 12.144], [8.537, 1.519, 5.266], [8.112, 7.9, 5.933], [5.745, 7.101, 8.691], [7.882, 7.853, 7.554], [10.353, 6.924, 7.802], [9.998, 3.792, 10.309], [9.852, 9.959, 11.963], [0.08, 7.566, 9.292], [9.005, 9.995, 10.581], [7.547, 6.256, 11.678], [0.359, 6.187, 10.098], [7.291, 6.694, 8.543], [4.309, 4.074, 6.839], [7.738, 9.939, 13.998], [7.345, 9.095, 12.683], [3.362, 9.729, 8.348], [4.557, 2.524, 7.151], [8.149, 4.062, 5.541], [8.451, 0.153, 7.415], [8.473, 1.536, 8.283], [9.462, 8.638, 9.778], [3.949, 10.4, 9.673], [7.405, 5.312, 7.694], [1.443, 8.432, 9.271], [3.285, 7.091, 7.915], [7.002, 2.208, 8.353], [9.685, 7.836, 5.498], [4.378, 9.106, 12.285], [9.697, 3.913, 11.935], [7.798, 6.474, 10.065], [3.283, 5.162, 12.618], [9.203, 2.593, 12.645], [0.521, 9.803, 13.103], [2.728, 1.057, 12.111], [9.031, 0.881, 9.708], [1.317, 0.676, 12.722], [4.376, 4.826, 8.273], [2.211, 4.054, 12.022], [5.928, 5.971, 11.994], [2.915, 2.635, 12.401], [0.71, 4.645, 9.621], [0.984, 4.418, 8.03], [2.903, 0.815, 10.507], [3.739, 10.484, 12.84], [9.368, 2.627, 7.523], [10.387, 10.196, 14.564], [7.318, 6.586, 5.368], [1.026, 5.926, 5.772], [5.529, 4.662, 5.913], [1.456, 10.132, 19.548], [3.85, 6.447, 21.911], [6.337, 1.201, 23.67], [3.85, 9.947, 21.913], [6.538, 2.849, 19.566], [6.379, 6.448, 21.714], [1.132, 6.443, 21.734], [5.136, 4.446, 20.126], [6.336, 4.698, 23.668], [3.538, 1.193, 23.731], [5.244, 1.166, 20.034], [8.777, 8.195, 23.734], [1.092, 4.694, 23.691], [6.337, 8.204, 23.664], [9.106, 2.94, 21.919], [7.892, 1.206, 19.835], [9.233, 1.205, 18.284], [4.362, 8.115, 17.85], [7.94, 8.377, 20.212], [10.358, 4.77, 20.069], [5.201, 3.187, 17.821], [6.379, 9.954, 21.71], [2.389, 6.444, 23.314], [8.958, 9.309, 18.327], [1.256, 6.346, 19.588], [9.154, 4.731, 18.331], [10.224, 1.192, 22.214], [6.61, 3.768, 16.347], [7.63, 9.945, 23.298], [1.271, 8.42, 13.184], [1.133, 9.945, 21.733], [7.887, 3.036, 17.862], [2.458, 4.643, 20.006], [2.388, 2.943, 23.314], [0.542, 5.561, 17.74], [10.221, 4.692, 22.216], [8.731, 6.858, 18.712], [7.63, 6.445, 23.301], [2.388, 9.944, 23.314], [9.106, 9.943, 21.917], [5.224, 8.182, 20.096], [1.345, 8.253, 16.221], [6.381, 2.943, 21.711], [1.279, 3.001, 19.57], [2.524, 1.52, 19.272], [5.419, 5.08, 15.435], [7.629, 2.941, 23.3], [3.537, 8.194, 23.73], [4.968, 4.697, 22.195], [3.929, 4.831, 18.582], [6.713, 6.669, 19.626], [1.134, 2.938, 21.732], [3.852, 2.946, 21.915], [10.229, 9.254, 16.389], [6.649, 9.991, 19.61], [5.43, 6.151, 18.132], [4.967, 8.198, 22.192], [4.969, 1.197, 22.194], [8.791, 0.519, 16.422], [1.093, 8.196, 23.691], [8.776, 4.691, 23.732], [4.599, 9.704, 16.561], [10.222, 8.195, 22.216], [7.595, 4.738, 19.65], [0.061, 1.199, 20.071], [3.212, 9.535, 18.793], [1.093, 1.196, 23.691], [8.779, 1.191, 23.733], [10.304, 2.954, 18.14], [9.107, 6.444, 21.922], [3.536, 4.696, 23.729], [0.542, 0.051, 17.795], [8.74, 1.339, 14.284], [2.945, 6.689, 18.548], [4.208, 0.927, 17.929], [6.425, 8.465, 18.076], [3.782, 7.605, 12.666], [8.709, 8.199, 19.066], [2.246, 7.114, 14.693], [6.588, 7.156, 15.626], [1.651, 5.268, 15.625], [0.575, 8.235, 19.894], [7.875, 6.766, 16.058], [7.041, 2.462, 15.077], [6.397, 0.564, 17.865], [4.226, 7.107, 15.894], [2.318, 3.946, 17.539], [8.761, 7.79, 16.044], [1.513, 4.911, 16.884], [6.8, 9.631, 16.207], [8.058, 5.428, 16.503], [5.38, 6.409, 15.659]]}, "structure_after_r2SCAN": {"cell_angstrom": [10.5, 10.5, 29.0], "elements": "Si Si Si O O Si O Si O O O O O Si O Si O Si O O O Si O O Si O O O O O Si Si Si O Si Si O Si O O O O Si O Si O O O O O Si Si O O O Si Si O O O Si O O Si O O O O O O O O Hf O O O Hf O O O O O O O O O O O Hf Hf O O O O Hf O Hf Hf Hf Hf Hf O O O O Hf O Hf O Hf Hf O O O O Hf O O Hf O Hf Hf Hf O O Hf Hf O Hf Hf O O O O Hf O O O O O O O O O Dy O Dy O O B Dy O O O B O O O O O B Dy O B", "tags": "10000010011110101010001000001111110011000001101000111111111011110110100012221221221222211111122111212121121212221121112221122111221221211122122111111111111111111111", "positions_angstrom": [[4.361, 6.234, 11.902], [4.351, 6.326, 8.849], [2.448, 8.462, 8.001], [2.838, 4.144, 6.16], [7.627, 9.33, 5.303], [5.653, 1.527, 7.75], [5.179, 0.742, 9.061], [7.677, 0.293, 5.997], [6.146, 0.677, 6.43], [0.756, 4.35, 12.548], [7.982, 7.621, 12.475], [3.905, 6.342, 10.376], [5.809, 8.97, 12.943], [7.079, 5.138, 6.103], [7.501, 9.816, 11.122], [1.261, 4.443, 6.41], [2.126, 4.195, 10.377], [0.442, 7.311, 6.351], [4.458, 9.228, 10.661], [1.574, 8.473, 6.617], [0.241, 3.421, 5.609], [9.214, 2.897, 5.925], [8.611, 5.13, 12.14], [8.537, 1.519, 5.266], [8.112, 7.9, 5.933], [5.745, 7.101, 8.691], [7.882, 7.853, 7.554], [10.353, 6.924, 7.802], [10.03, 3.822, 10.274], [9.84, 9.995, 11.912], [0.096, 7.566, 9.288], [9.014, 10.003, 10.526], [7.592, 6.276, 11.654], [0.406, 6.2, 10.099], [7.291, 6.694, 8.543], [4.309, 4.074, 6.839], [7.779, 10.005, 13.875], [7.365, 9.124, 12.599], [3.362, 9.729, 8.348], [4.557, 2.524, 7.151], [8.149, 4.062, 5.541], [8.451, 0.153, 7.415], [8.473, 1.536, 8.283], [9.477, 8.646, 9.74], [3.968, 10.4, 9.657], [7.405, 5.312, 7.694], [1.455, 8.435, 9.272], [3.285, 7.091, 7.915], [7.002, 2.208, 8.353], [9.685, 7.836, 5.498], [4.392, 9.126, 12.271], [9.755, 3.968, 11.895], [7.838, 6.474, 10.044], [3.351, 5.163, 12.597], [9.256, 2.635, 12.556], [0.542, 9.853, 13.009], [2.766, 1.089, 12.071], [9.057, 0.904, 9.689], [1.326, 0.723, 12.609], [4.376, 4.826, 8.273], [2.268, 4.075, 11.997], [5.976, 5.985, 11.958], [2.966, 2.657, 12.391], [0.754, 4.663, 9.614], [0.984, 4.418, 8.03], [2.95, 0.853, 10.472], [3.756, 10.51, 12.82], [9.368, 2.627, 7.523], [10.426, 10.261, 14.462], [7.318, 6.586, 5.368], [1.026, 5.926, 5.772], [5.529, 4.662, 5.913], [1.529, 10.309, 19.364], [3.934, 6.622, 21.713], [6.421, 1.376, 23.472], [3.934, 10.122, 21.714], [6.593, 3.004, 19.364], [6.463, 6.623, 21.515], [1.216, 6.618, 21.536], [5.211, 4.624, 19.921], [6.42, 4.874, 23.469], [3.621, 1.368, 23.533], [5.309, 1.334, 19.832], [8.861, 8.37, 23.535], [1.175, 4.869, 23.492], [6.421, 8.379, 23.465], [9.19, 3.115, 21.72], [7.958, 1.366, 19.633], [9.311, 1.38, 18.102], [4.412, 8.272, 17.69], [7.99, 8.52, 20.031], [10.422, 4.938, 19.87], [5.247, 3.335, 17.628], [6.463, 10.129, 21.511], [2.472, 6.619, 23.116], [9.011, 9.45, 18.158], [1.312, 6.512, 19.389], [9.202, 4.882, 18.129], [10.308, 1.367, 22.015], [6.65, 3.87, 16.145], [7.714, 10.12, 23.1], [1.316, 8.485, 13.054], [1.217, 10.12, 21.534], [7.942, 3.183, 17.655], [2.524, 4.82, 19.818], [2.472, 3.118, 23.115], [0.6, 5.694, 17.548], [10.305, 4.867, 22.018], [8.805, 7.003, 18.531], [7.713, 6.62, 23.102], [2.472, 10.12, 23.116], [9.19, 10.118, 21.718], [5.278, 8.34, 19.896], [1.367, 8.339, 16.121], [6.465, 3.118, 21.512], [1.349, 3.176, 19.382], [2.587, 1.696, 19.072], [5.471, 5.205, 15.244], [7.713, 3.116, 23.101], [3.621, 8.369, 23.532], [5.052, 4.872, 21.996], [3.987, 4.987, 18.392], [6.77, 6.817, 19.434], [1.218, 3.114, 21.533], [3.936, 3.121, 21.716], [10.258, 9.354, 16.279], [6.713, 10.156, 19.421], [5.48, 6.31, 17.943], [5.051, 8.373, 21.994], [5.053, 1.372, 21.995], [8.828, 0.642, 16.281], [1.177, 8.371, 23.492], [8.859, 4.866, 23.533], [4.645, 9.828, 16.376], [10.306, 8.37, 22.018], [7.66, 4.889, 19.445], [0.131, 1.373, 19.875], [3.283, 9.712, 18.615], [1.177, 1.371, 23.492], [8.863, 1.366, 23.534], [10.374, 3.12, 17.944], [9.191, 6.619, 21.723], [3.62, 4.871, 23.53], [0.6, 0.2, 17.619], [8.767, 1.39, 14.165], [2.993, 6.846, 18.344], [4.254, 1.088, 17.714], [6.489, 8.611, 17.899], [3.831, 7.614, 12.651], [8.763, 8.34, 18.894], [2.26, 7.196, 14.594], [6.608, 7.289, 15.456], [1.637, 5.323, 15.419], [0.64, 8.408, 19.691], [7.894, 6.891, 15.88], [7.039, 2.506, 14.929], [6.425, 0.712, 17.682], [4.245, 7.208, 15.735], [2.38, 4.092, 17.356], [8.779, 7.915, 15.884], [1.543, 5.019, 16.701], [6.836, 9.758, 16.046], [8.094, 5.558, 16.307], [5.41, 6.531, 15.488]]}, "notes_on_the_results": {"known_limit": "Where our DFT code holds a lanthanide's 4f shell in the core, it uses pslibrary's PAW files with an added f projector. That projector was set by agreement with VASP, so a repeat in VASP isn't wholly independent. "}, "run_times": ["melt and quench of 2 cells with the learned potential PET-MAD, 64 runs (164 atoms): 2,063 to 5,415 s each on 4 vCPUs (AMD EPYC, Intel Xeon).", "r²SCAN relaxation in our DFT code, 128 runs (164 atoms): 121 to 945 s each on 16 vCPUs (AMD EPYC, Intel Xeon).", "HSE06 single point in our DFT code, 4 runs (164 atoms): 488 to 1,310 s each on 16 vCPUs (AMD EPYC, Intel Xeon)."]}